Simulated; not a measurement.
{"formula": "C4H8CdCl2N8", "space_group": "P2_1/c", "property": "orbital make-up of the electronic states", "method": {"name": "r²SCAN+rVV10, with Löwdin's projections of the states", "program": "our DFT code", "known_error": "In our tests on 61 crystals, our DFT code and VASP agreed within 0.05 eV on a centre and 1 point on a share nine times in ten, but another choice of orbitals often changes a share by 10 to 60% of itself, and typically moves a centre by 0.1 eV, or by 0.3 for an early metal's d and 0.7 for a metal's p."}, "notes": ["Our DFT code projects the states on free atoms' orbitals, made orthogonal by Löwdin's method, and our own script averages over energy, so counts and shares are approximate.", "A shell's centre is the mean energy of the middle 80% of its filled states, over all its element's atoms, and its marks are the means around their 10% and 90% points. Its count includes its share of the bonds, so a formally empty shell has one too.", "In our tests against measurement (in arXiv:1505.05245 and arXiv:2007.11150), r²SCAN put the d states of Zn and Cd 1.6 to 3.2 eV too high.", "Energies are from the valence-band top, and states are counted down to −12 eV, or −17 for Cd 4d. A shell may have gaps between its marks, so its centre is a mean and needn't be a level. Weight in a distant band can pull a mark far out, and the centre too.", "The shares of the highest filled and the lowest empty state are means over any states that are degenerate with them. Those within 0.3 eV can differ, since a flatter band nearby can outweigh that state.", "The remaining notes are on the crystal's structure and ground state.", "The gap in r²SCAN+rVV10 is typically 20 to 30% too narrow, by our tests."], "caution": "Some of these results are doubtful; see the notes after them.", "structure": {"cell": {"a": 3.719, "b": 8.299, "c": 17.045, "beta": 100.04}, "sites": [["Cd", "2a", 0, 0, 0], ["C", "4e", 0.0055, -0.0156, 0.1921], ["C", "4e", 0.1967, 0.015, 0.6875], ["N", "4e", 0.0484, 0.5577, 0.2448], ["N", "4e", 0.0828, 0.567, 0.6329], ["N", "4e", 0.2319, 0.5729, 0.1242], ["N", "4e", 0.3088, 0.1674, 0.6929], ["H", "4e", 0.1769, 0.6928, 0.1237], ["H", "4e", 0.2251, 0.2406, 0.7339], ["H", "4e", 0.3491, 0.5266, 0.0801], ["H", "4e", 0.3931, 0.2199, 0.6453], ["Cl", "4e", 0.4782, 0.7221, 0.4754]], "relaxed_in": "r²SCAN+rVV10", "starting_structure": "a measured one from the Crystallography Open Database"}, "values": {"filled_shells": {"Cd 4d": {"electrons_per_atom": 10.0, "centre_eV": -6.59, "lower_mark_eV": -7.2, "upper_mark_eV": -5.4}, "C 2p": {"electrons_per_atom": 2.0, "centre_eV": -5.46, "lower_mark_eV": -9.8, "upper_mark_eV": -3.0}, "N 2p": {"electrons_per_atom": 4.0, "centre_eV": -4.34, "lower_mark_eV": -9.6, "upper_mark_eV": -0.4}, "H 1s": {"electrons_per_atom": 0.5, "centre_eV": -7.54, "lower_mark_eV": -10.4, "upper_mark_eV": -5.8}, "Cl 3p": {"electrons_per_atom": 5.7, "centre_eV": -1.45, "lower_mark_eV": -3.0, "upper_mark_eV": -0.7}}, "shares_within_0.3_eV_of_the_valence_band_top_percent": {"N 2p": 88, "Cl 3p": 9, "C 2p": 1, "Cd 4d": 1, "the rest": 1}, "shares_within_0.3_eV_of_the_conduction_band_bottom_percent": {"C 2p": 25, "N 2p": 17, "Cl 3p": 8, "H 1s": 4, "the rest": 46}, "shares_of_the_highest_filled_state_percent": {"N 2p": 83, "Cl 3p": 13, "Cd 4d": 2, "C 2p": 1, "the rest": 1}, "shares_of_the_lowest_empty_state_percent": {"C 2p": 18, "N 2p": 12, "H 1s": 7, "Cl 3p": 7, "the rest": 56}}, "ground_state": {"method": "r²SCAN+rVV10", "program": "our DFT code", "energy_above_hull_meV_per_atom": 93, "magnetic_order": "none"}, "notes_on_the_results": {"notes": ["What a shell has below the lowest energy that is counted, as in the 2s bands of N, O and F, is left out, so its count can be short. That limit may run through a band here, so the marks and centres of H 1s may depend on it.", "The rest of the states lies in shells that aren't named, such as most elements' outer s, or in no orbital, as between the atoms. At the conduction-band bottom it is so large that the named shells are a poor description. Most metals' empty p shells aren't projected on, so their neighbours' counts and shares take in part of that weight."]}, "run_times": {"this_property": ["Our DFT code, r²SCAN+rVV10 single point with density of states (46 atoms, 63 k-points, 420-point k-mesh for the density of states): 72 s on 16 vCPUs (AMD EPYC)."]}}